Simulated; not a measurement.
{"formula": "LaAuAl6", "space_group": "P4/mmm", "property": "relaxed structure and formation energy", "method": {"name": "r²SCAN", "program": "our DFT code", "known_error": "On alloys and other crystals with few anions or none in our tests, it missed measured formation enthalpies by 0.05 eV per atom and volumes by 1.5% on average. Its competing phases and elements may have used any of our builds. Put on one zero, their energies agreed within 0.13 meV per atom in nine of ten, but about one magnetic run in fifty ended in another state."}, "notes": ["A learned potential took the relaxation's first steps, and DFT finished it. No distortion of lower symmetry was looked for, except any that an order of spins or orbitals brings, so the crystal may be unstable against one.", "The values with spin–orbit coupling rest on a further run, with no atom moved. All the others leave it out. In our tests on six compounds, our DFT code and VASP differed by 0.01 eV per atom on average in the coupling's effect on the formation energy.", "The hull is built from a list of measured and predicted phases of these elements, in the same method. Most of those were relaxed by a learned potential and then loosely by DFT, which in a few left the potential's cell as it was.", "In our tests the cohesive energies of 22 transition metals missed by 0.4 eV per atom on average, and a compound carries its elements' errors in proportion.", "The states at the Fermi level are averaged over about 0.1 eV.", "A label such as Al1 counts that element's sites, in the structure's order.", "The formation energy is relative to double hcp La, fcc Au and fcc Al.", "Our list of phases has no other structure of this formula, so none was compared."], "values": {"formation_energy_eV_per_atom": -0.418, "energy_above_hull_meV_per_atom": 33, "cohesive_energy_eV_per_atom": 4.03, "band_gap_eV": 0.0, "states_at_fermi_level_per_eV_per_atom": 0.24, "unenhanced_sommerfeld_coefficient_mJ_per_K2_per_mol_of_atoms": 0.57, "density_g_per_cm3": 5.14, "volume_Å3_per_atom": 20.09, "magnetic_order": "none", "formation_energy_with_spin_orbit_eV_per_atom": -0.433, "band_gap_with_spin_orbit_eV": 0.0, "states_at_fermi_level_with_spin_orbit_per_eV_per_atom": 0.24, "dimensions_of_bonding": 3, "is_polar": false, "nearest_neighbours_Å": {"Al–Al": 2.52, "Au–Al": 2.62, "La–Al": 3.36}, "neighbours": {"La": "16 Al (8 at 3.36 and 8 at 3.51 Å)", "Au": "8 Al at 2.62 Å [cube]", "Al1": "5 Al (1 at 2.52 and 4 at 2.64 Å) and 4 La at 3.36 Å", "Al2": "2 Au at 2.62 Å, 7 Al (2 at 2.64, 1 at 2.85 and 4 at 3.11 Å) and 2 La at 3.51 Å"}, "lowest_mixture_of_other_formulas": [{"formula": "LaAuAl3", "space_group": "I4mm", "share_of_atoms": 0.625, "formation_energy_eV_per_atom": -0.721, "structure_is_from": "the Materials Project"}, {"formula": "Al", "share_of_atoms": 0.375}], "energy_above_that_mixture_meV_per_atom": 33}, "structure": {"cell": {"a": 4.397, "c": 8.31}, "sites": [["La", "1a", 0, 0, 0], ["Au", "1b", 0, 0, 0.5], ["Al", "2h", 0.5, 0.5, 0.1517], ["Al", "4i", 0, 0.5, 0.3285]], "relaxed_in": "r²SCAN", "before_relaxation": {"source": "a calculated one from the Alexandria database", "space_group": "P4/mmm", "cell": {"a": 4.445, "c": 8.256}, "sites": [["La", "1a", 0, 0, 0], ["Au", "1b", 0, 0, 0.5], ["Al", "2h", 0.5, 0.5, 0.1522], ["Al", "4i", 0, 0.5, 0.3272]]}}, "notes_on_the_results": {"notes": ["The relaxed crystal is itself among the listed phases, one from Alexandria.", "No moments survive from a start with parallel spins.", "Its electrons could fill whole bands, but these overlap the next by at least 0.99 eV."]}, "run_times": {"relaxation_and_ground_state": ["The learned potential PET-MAD, first guess at the structure, which DFT may not use (8 atoms): 14 s on 4 vCPUs (AMD EPYC).", "Our DFT code, r²SCAN single point, 4 runs (8 atoms): from 6 s (192 k-points, light settings) to 9 s (192 k-points, spin-polarised, light settings) on 4 vCPUs (AMD EPYC), summing to 31 s.", "Our DFT code, r²SCAN relaxation (8 atoms, 216 k-points, 6 steps): 11 s on 4 vCPUs (AMD EPYC).", "Our DFT code, r²SCAN relaxation (8 atoms, 512 k-points, 5 steps): 7 s on 16 vCPUs (AMD EPYC).", "Our DFT code, r²SCAN single point with band energies (8 atoms, 294 k-points, bands at 148 k-points): 15 s on 4 vCPUs (AMD EPYC).", "Our DFT code, r²SCAN single point with density of states (8 atoms, 128 k-points, 1,024-point k-mesh for the density of states): 13 s on 4 vCPUs (AMD EPYC).", "Our DFT code, r²SCAN+SOC single point with density of states (8 atoms, 128 k-points, 1,024-point k-mesh for the density of states): 13 s on 16 vCPUs (AMD EPYC).", "Together these used 11 vCPU-minutes."]}}